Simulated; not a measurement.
{"series": "Single impacts of O at 25 eV on bare faces of the class: layered, along the normal, aimed at a point 0.1 Å from the highest atom of the first element in the host's formula", "what_changes": "the material or face, and with it the cell", "about": "These values are gathered from the members' own records, and the series may have further members that aren't given here. A pair of members is compared in the methods that have both. The methods disagree on it if two put it in opposite orders, each by more than any stated margin, and it's otherwise too close to tell if one is within that margin. Signs are counted likewise. A percentage is null where the mean size is within the margin. Agreement between methods doesn't show that they're right.", "quantities": [{"quantity": "the share of its energy that the projectile takes away, in %", "methods_and_checks": ["Each value is from one trajectory of a neutral atom into a slab at rest, by Born–Oppenheimer dynamics in VASP in the functional that is named. It hasn't been checked against measurements. The periodic cells are small, which can change what leaves and the damage. Such cells were tested against much larger ones with Ar, on a learned potential. Where either cell lost an atom off its top, both lost as many in about 70%. The counts of broken bonds differed by 28% of their mean. Bonds are judged by distance."], "members": [{"member": "a free monolayer of h-BN", "note": "In r²SCAN: The O stays, and once relaxed lies 1.7 Å above the host's top, bonded to 1 B and 1 N (1.46 to 1.50 Å). Nothing leaves within 406 fs. Once relaxed, atoms of the slab that have moved by over 1 Å: 2 B (the deepest began level with the host's top), of which 2 took a like atom's place. The furthest move is 2.61 Å. Bonds between its remaining atoms that are broken: 4 B–N. New ones: 4 B–N (1.42 to 1.47 Å).", "r²SCAN": 0.0}, {"member": "a monolayer of MoS₂", "note": "In r²SCAN: The O is reflected, and keeps 7.10 eV (28.4% of its energy). Nothing else leaves within 699 fs. No bond is left broken or new. Its own record lists a doubt.", "r²SCAN": 28.4}]}, {"quantity": "the projectile's greatest depth beneath the host's highest atom, in Å", "methods_and_checks": ["Each value is from one trajectory of a neutral atom into a slab at rest, by Born–Oppenheimer dynamics in VASP in the functional that is named. It hasn't been checked against measurements."], "members": [{"member": "a free monolayer of h-BN", "r²SCAN": -0.3}, {"member": "a monolayer of MoS₂", "note": "Its own record lists a doubt.", "r²SCAN": 0.41}]}, {"quantity": "the greatest kinetic energy of any of the slab's atoms, in eV", "methods_and_checks": ["Each value is from one trajectory of a neutral atom into a slab at rest, by Born–Oppenheimer dynamics in VASP in the functional that is named. It hasn't been checked against measurements."], "members": [{"member": "a free monolayer of h-BN", "r²SCAN": 15.92}, {"member": "a monolayer of MoS₂", "note": "Its own record lists a doubt.", "r²SCAN": 9.48}]}, {"quantity": "the potential energy at the step with the greatest force on the projectile, in eV", "methods_and_checks": ["Single points in VASP on structures from one r²SCAN trajectory for each member, counted from the slab at rest and the projectile far away. All the methods share those structures, and what an impact leaves is partly chance, so their agreement doesn't make a jump between members a trend. No such energy has been checked against a measurement."], "members": [{"member": "a free monolayer of h-BN", "r²SCAN": 14.19, "r²SCAN+rVV10": 14.11, "PBEsol": 13.26, "RPBE": 14.54}, {"member": "a monolayer of MoS₂", "note": "Its own record lists a doubt.", "r²SCAN": 20.02, "r²SCAN+rVV10": 19.91, "PBEsol": 18.64, "RPBE": 20.35}], "agreement": {"margin": 0.2, "all methods": {"on_each_member's_sign": {"agree": 2, "disagree": 0}, "on_each_pair's_order": {"agree": 1, "disagree": 0}}, "r²SCAN+rVV10 against r²SCAN": {"on_each_member's_sign": {"agree": 2, "disagree": 0}, "on_each_pair's_order": {"agree": 1, "disagree": 0}, "mean_difference": -0.095, "mean_absolute_difference_as_percent_of_the_mean_size": 0.6, "mean_absolute_difference_in_changes_between_members_as_percent_of_their_mean_size": 0.5}, "PBEsol against r²SCAN": {"on_each_member's_sign": {"agree": 2, "disagree": 0}, "on_each_pair's_order": {"agree": 1, "disagree": 0}, "mean_difference": -1.15, "mean_absolute_difference_as_percent_of_the_mean_size": 6.8, "mean_absolute_difference_in_changes_between_members_as_percent_of_their_mean_size": 7.7}, "RPBE against r²SCAN": {"on_each_member's_sign": {"agree": 2, "disagree": 0}, "on_each_pair's_order": {"agree": 1, "disagree": 0}, "mean_difference": 0.34, "mean_absolute_difference_as_percent_of_the_mean_size": 2.0, "mean_absolute_difference_in_changes_between_members_as_percent_of_their_mean_size": 0.3}}}]}